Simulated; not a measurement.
{"formula": "SrAu2Bi3", "space_group": "C2/m", "property": "Mössbauer parameters", "of": {"nucleus": "197Au"}, "method": {"name": "r²SCAN+rVV10", "program": "dft", "known_error": "Those of linear gold(I) were 11 to 38% too small, and those of square-planar gold(III) up to 1.9 mm/s off, most of all where the measured one is near zero."}, "notes": ["Spin–orbit coupling is left out, which can move the gradients at and beside Au and Bi. In our tests it moved some heavy elements' by next to nothing, and Bi's in Bi₂Se₃ by over half.", "The line was fitted to shifts from −1.47 to +2.45 mm/s, so one outside that range may be further off."], "structure": {"cell": {"a": 17.593, "b": 4.532, "c": 8.931, "beta": 109.65}, "sites": [["Sr", "4i", 0.1124, 0, 0.0444], ["Au", "4i", 0.2494, 0, 0.8929], ["Au", "4i", 0.4955, 0, 0.8389], ["Bi", "4i", 0.0529, 0, 0.3811], ["Bi", "4i", 0.3149, 0, 0.625], ["Bi", "4i", 0.3532, 0, 0.2473]], "relaxed_in": "r²SCAN+rVV10", "starting_structure": "a calculated one from the Alexandria database"}, "values": {"sites": {"Au1": {"isomer_shift_mm_per_s": null, "quadrupole_splitting_mm_per_s": 1.45, "Vzz_1e21_V_per_m2": 13.2, "asymmetry": 0.47, "Vzz_axis": "at 59° to its shortest bond (to Bi)"}, "Au2": {"isomer_shift_mm_per_s": null, "quadrupole_splitting_mm_per_s": -1.67, "Vzz_1e21_V_per_m2": -15.5, "asymmetry": 0.32, "Vzz_axis": "along c (towards a neighbouring Au)"}}}, "ground_state": {"method": "r²SCAN+rVV10", "program": "dft", "energy_above_hull_meV_per_atom": 75, "magnetic_order": "none"}, "notes_on_the_results": {"notes": ["The parameters are for atoms at rest. Velocities are for the γ ray of 77.3 keV. The splitting has the sign of eQVzz, for the ground level's tabulated quadrupole moment Q of +547 mb (Stone, IAEA, INDC(NDS)-0833, 2021). A site's number counts its element's sites in the structure's order.", "At Au1 the isomer shift comes out as +3.05 mm/s.", "At Au2 the isomer shift comes out as +3.83 mm/s.", "By Löwdin's projections in the DFT code, Au1's d orbitals hold 9.66 electrons, and dxy + dx²−y² − (dxz + dyz)/2 − dz² is −0.01, with z along the axis of Vzz; Au2's d orbitals hold 9.66 electrons, and dxy + dx²−y² − (dxz + dyz)/2 − dz² is −0.03, with z along the axis of Vzz. These counts move charge from anions to cations, so they compare only between sites with like neighbours, and to about 0.03 electron. A positive imbalance makes Vzz more positive, but uneven p orbitals, which aren't counted, often outweigh it.", "The isomer shift is against a source in Pt, from the density at the nucleus by a straight line that is fitted to the measured shifts of 12 sites. It misses those by nearly a fifth of their range, so the shift isn't given as a value."]}, "run_times": {"this_property": ["r²SCAN+rVV10 single point with electric field gradients (12 atoms, 588 k-points): 48 s on 16 vCPUs (Intel Xeon).", "r²SCAN+rVV10 single point with electric field gradients on a coarser k-mesh as a check (12 atoms, 288 k-points): 55 s on 4 vCPUs (Intel Xeon).", "r²SCAN+rVV10 single point (12 atoms, 288 k-points): 24 s on 16 vCPUs (AMD EPYC).", "Together these used 23 vCPU-minutes."]}}